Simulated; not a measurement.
{"formula": "IrBr3", "space_group": "C2/m", "property": "Seebeck coefficient against doping and temperature", "of": {"carriers": "electrons"}, "method": {"name": "Boltzmann equation at a constant relaxation time, on r²SCAN's bands with spin–orbit coupling and without rVV10", "program": "The DFT code and BoltzTraP2 26.3.1", "known_error": "In our only tests with gaps over 1 eV in r²SCAN, on three oxides and TiCoSb, whose gaps reach 2.2 eV, it fell short of all 14 measured coefficients, typically by a third."}, "notes": ["BoltzTraP2 interpolated the bands from 260 k-points that symmetry leaves distinct, and misses further points near the edges by about 1 meV.", "Each mass is that of one parabolic band with as many electrons and the same conductivity or Seebeck coefficient.", "The values without an axis are for grains of all orientations side by side. In so low a symmetry the axes are the conductivity's principal ones, which are found anew at each doping and temperature.", "While one sign of carrier conducts, the coefficient depends on how the relaxation time changes with energy, and not on its length. The second set of values has scattering in proportion to the density of states, which in doped crystals missed measurements by more, nearly always falling short, and sometimes had the wrong sign.", "Doping only moves the Fermi level in the static crystal's bands, which is crude at 10²¹ per cm³. Phonon drag and polarons are left out, and whether the crystal can be so doped or so heated isn't calculated.", "The remaining notes are on the crystal's structure and ground state.", "In our tests on compounds of Rh, Ir, Pd, Pt or Au with oxygen or a halogen, the gap in r²SCAN+rVV10 was typically 30 to 50% narrower than HSE06's, which may itself be too wide."], "caution": "Some of these results are doubtful; see the notes after them.", "values": {"net_doping_per_cm3": [1e+18, 1e+19, 1e+20, 1e+21], "seebeck_coefficient_microvolt_per_K": {"300 K": [-659, -462, -276, -131], "600 K": [-778, -579, -383, -196], "900 K": [-823, -625, -427, -232]}, "seebeck_coefficient_with_scattering_by_density_of_states_microvolt_per_K": {"300 K": [-544, -347, -159, -32], "600 K": [-677, -478, -283, -112], "900 K": [-749, -551, -354, -169]}, "seebeck_coefficient_by_axis_microvolt_per_K": {"best conducting": {"300 K": [-648, -451, -263, -118], "600 K": [-765, -567, -370, -185], "900 K": [-815, -617, -419, -226]}, "second": {"300 K": [-711, -514, -329, -167], "600 K": [-806, -607, -409, -213], "900 K": [-830, -634, -435, -236]}, "third": {"300 K": [-633, -436, -248, -106], "600 K": [-767, -569, -373, -195], "900 K": [-831, -636, -438, -249]}}, "conductivity_over_relaxation_time_1e18_per_ohm_m_s": {"300 K": [0.017, 0.17, 1.6, 13], "600 K": [0.011, 0.11, 1.0, 9.2], "900 K": [0.0078, 0.078, 0.77, 7.2]}, "conductivity_over_relaxation_time_by_axis_1e18_per_ohm_m_s": {"best conducting": {"300 K": [0.031, 0.31, 2.9, 21], "600 K": [0.017, 0.17, 1.7, 14], "900 K": [0.012, 0.12, 1.2, 11]}, "second": {"300 K": [0.011, 0.11, 1.1, 12], "600 K": [0.0098, 0.098, 0.97, 9.3], "900 K": [0.0078, 0.078, 0.77, 7.4]}, "third": {"300 K": [0.0093, 0.092, 0.85, 5.3], "600 K": [0.0048, 0.047, 0.46, 3.9], "900 K": [0.0035, 0.035, 0.35, 3.2]}}, "undoped_seebeck_coefficient_microvolt_per_K": {"900 K": -206}, "undoped_seebeck_coefficient_with_scattering_by_density_of_states_microvolt_per_K": {"900 K": -260}, "undoped_seebeck_coefficient_by_axis_microvolt_per_K": {"best conducting": {"900 K": -188}, "second": {"900 K": -704}, "third": {"900 K": 358}}, "undoped_conductivity_over_relaxation_time_1e18_per_ohm_m_s": {"900 K": 0.00037}, "undoped_conductivity_over_relaxation_time_by_axis_1e18_per_ohm_m_s": {"best conducting": {"900 K": 0.00047}, "second": {"900 K": 0.00035}, "third": {"900 K": 0.00029}}, "undoped_carriers_of_each_sign_per_cm3": {"900 K": 2.8e+16}, "fermi_level_above_the_conduction_band_bottom_eV": {"300 K": [-0.13, -0.07, 0.0, 0.08], "600 K": [-0.34, -0.22, -0.1, 0.03], "900 K": [-0.57, -0.39, -0.21, -0.03]}, "conductivity_mass_in_electron_masses": {"300 K": [1.6, 1.6, 1.7, 2.2], "600 K": [2.7, 2.7, 2.7, 3.1], "900 K": [3.6, 3.6, 3.6, 3.9]}, "seebeck_mass_in_electron_masses": {"300 K": [3.6, 3.6, 3.9, 5.1], "600 K": [4.5, 4.5, 4.5, 4.6], "900 K": [4.3, 4.3, 4.3, 4.2]}, "highest_power_factor_over_relaxation_time_1e10_W_per_m_K2_s": {"300 K": 22, "600 K": 35, "900 K": 39}, "doping_at_that_power_factor_per_cm3": {"300 K": 9e+20, "600 K": 1e+21, "900 K": 1e+21}, "seebeck_coefficient_at_that_power_factor_microvolt_per_K": {"300 K": -137, "600 K": -196, "900 K": -232}, "gap_of_these_bands_eV": 1.71}, "structure": {"cell": {"a": 6.35, "b": 11.003, "c": 6.318, "beta": 108.43}, "sites": [["Ir", "4g", 0, 0.1666, 0], ["Br", "4i", 0.2229, 0, 0.2334], ["Br", "8j", 0.2473, 0.3252, 0.2315]], "relaxed_in": "r²SCAN+rVV10", "starting_structure": "a calculated one from the Materials Project"}, "ground_state": {"method": "r²SCAN+rVV10", "program": "dft", "energy_above_hull_meV_per_atom": 0, "magnetic_order": "none"}, "notes_on_the_results": {"notes": ["The bands have a gap of 1.71 eV, against a gap of 1.76 eV without spin–orbit coupling.", "Within 0.3 eV of their bottom, the conduction bands have minima at a point near k = (0.17, 1, 0.35) (2 valleys), at the zone-boundary point k = (0, 1, 0) (one valley, 0.06 eV higher), at a point near k = (0.29, 0.01, 0.2) (2 valleys, 0.07 eV higher), at the zone-boundary point k = (0.5, 0.5, −0.5) (one valley, 0.12 eV higher) and further off at other points. Here k is in the reciprocal axes of the conventional cell. Valleys with a barrier of under 15 meV between them count as one.", "The undoped values hang on the gap, and the coefficient above all on the assumption that electrons and holes have the same relaxation time. At 900 K they hold only for a perfect crystal, since a real one's defects can outnumber so few carriers. At 900 K the coefficient can be tens of μV/K off, since the sums count no state over 18 kT from the Fermi level. At 300 and 600 K the gap is too wide for the sums to give them.", "The highest power factor is sought among the dopings of 10¹⁷ to 10²¹ per cm³ that give the coefficient the carriers' own sign, and leave the Fermi level within 0.5 eV of the gap. At 600 and 900 K it is still rising at one of those limits."]}, "run_times": {"this_property": ["r²SCAN single point, 2 runs (8 atoms): 8 s (45 k-points) and 12 s (192 k-points) on 4 vCPUs (AMD EPYC).", "r²SCAN single point with band energies, 3 runs (8 atoms, 45 k-points): from 7 s (bands at 33 k-points) to 14 s (bands at 119 k-points) on 4 vCPUs (AMD EPYC), summing to 28 s.", "r²SCAN+SOC single point with band energies, 3 runs (8 atoms, 45 k-points): from 7 s (bands at 19 k-points) to 25 s (bands at 213 k-points) on 16 vCPUs (AMD EPYC), summing to 46 s.", "BoltzTraP2, band interpolation and Boltzmann transport (8 atoms, 9 bands, 260 irreducible k-points): 4 s on 4 vCPUs (Intel Xeon).", "BoltzTraP2, band interpolation and search for valleys (8 atoms, 9 bands, 260 irreducible k-points): 2 s on 4 vCPUs (Intel Xeon).", "Together these used 16 vCPU-minutes."]}}